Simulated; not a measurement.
{"series": "Core levels after adsorption of trimethylsilyl compounds, Me3SiX, on Ir(111), with a quarter layer of O in fcc hollows (2×2)", "what_changes": "the group X", "about": "These values are gathered from the members' own records, and the series may have further members that aren't given here. A pair of members is compared in the methods that have both. The methods disagree on it if two put it in opposite orders, each by more than any stated margin, and it's otherwise too close to tell if one is within that margin. Signs are counted likewise. A percentage is null where the mean size is within the margin. Agreement between methods doesn't show that they're right.", "quantities": [{"quantity": "Si 2p3/2 binding energy from the Fermi level, in eV", "methods_and_checks": ["Plane-wave PAW DFT in VASP 6.6.1, as the difference of total energies with and without a core hole, corrected on a surface for the hole's periodic images. Each functional takes the same structure, which r²SCAN+rVV10 in our DFT code relaxed, mostly from a learned potential's proposal. Each element's binding energies are tied to one measured line, so the functionals' agreement on their size shows little, and it's their changes between members that test them. The runs have a frozen core, and on our test molecules r²SCAN's 2p shifts of Al, Si, P and S were on average 6 to 7% larger than all-electron PySCF's, by up to 0.6 eV, and some metals' were off by as large a share or more. A small shift whose initial- and final-state parts nearly cancel can be off by a larger one. A member with unlike atoms of an element gives the sort that its note names. Unless the quantity names an element, that atom can be of another element from one member to the next, as the one that binds comes first. Outside metals each face has its own zero, its vacuum level, so a change of binding energy between faces includes that of their potentials, and spectra wouldn't show it as it stands. Members can differ in their site and coverage, and their own records have the known errors."], "members": [{"member": "SiHMe3", "note": "2p3/2 of Si in SiHMe3, bonded to H and 3 C; its sort is unchecked against measurements", "r²SCAN": 99.64, "RPBE": 99.76, "PBEsol": 99.64}, {"member": "SiMe4", "note": "2p3/2 of Si in SiMe4, bonded to 4 C; its sort is unchecked against measurements", "r²SCAN": 99.61, "RPBE": 99.72, "PBEsol": 99.63}, {"member": "SiMe3F", "note": "2p3/2 of Si in SiMe3F, bonded to F and 3 C; its own record has a doubt; its sort is unchecked against measurements. With a hole in every cell the work function is under 2 eV, so the species probably draws too many electrons.", "r²SCAN": 101.06, "RPBE": 101.1, "PBEsol": 100.95}, {"member": "SiMe3Cl", "note": "2p3/2 of Si in SiMe3Cl, bonded to 3 C and Cl; its sort is unchecked against measurements", "r²SCAN": 100.91, "RPBE": 100.9, "PBEsol": 100.83}, {"member": "SiMe3(OH)", "note": "2p3/2 of Si in SiMe3(OH), bonded to O and 3 C; its sort is unchecked against measurements", "r²SCAN": 100.79, "RPBE": 100.86, "PBEsol": 100.74}, {"member": "SiMe3(OMe)", "note": "2p3/2 of Si in SiMe3(OMe), bonded to O and 3 C; its sort is unchecked against measurements", "r²SCAN": 100.61, "RPBE": 100.62, "PBEsol": 100.52}, {"member": "SiMe3(NMe2)", "note": "2p3/2 of Si in SiMe3(NMe2), bonded to N and 3 C; its own record has a doubt; its sort is unchecked against measurements. With a hole in every cell the work function is under 2 eV, so the species probably draws too many electrons.", "r²SCAN": 100.4, "RPBE": 100.48, "PBEsol": 100.4}, {"member": "SiMe3(NHSiMe3)", "note": "2p3/2 of Si in SiMe3(NHSiMe3), bonded to N and 3 C; its sort is unchecked against measurements", "r²SCAN": 99.79, "RPBE": 99.84, "PBEsol": 99.73}], "agreement": {"margin": 0.1, "all methods": {"on_each_member's_sign": {"agree": 8, "disagree": 0}, "on_each_pair's_order": {"agree": 24, "disagree": 0, "too_close_to_tell": 4}}, "RPBE against r²SCAN": {"on_each_member's_sign": {"agree": 8, "disagree": 0}, "on_each_pair's_order": {"agree": 25, "disagree": 0, "too_close_to_tell": 3}, "mean_difference": 0.0587, "mean_absolute_difference_as_percent_of_the_mean_size": 0.1, "mean_absolute_difference_in_changes_between_members_as_percent_of_their_mean_size": 7.9}, "PBEsol against r²SCAN": {"on_each_member's_sign": {"agree": 8, "disagree": 0}, "on_each_pair's_order": {"agree": 24, "disagree": 0, "too_close_to_tell": 4}, "mean_difference": -0.0463, "mean_absolute_difference_as_percent_of_the_mean_size": 0.1, "mean_absolute_difference_in_changes_between_members_as_percent_of_their_mean_size": 8.2}}}, {"quantity": "shift of the named atom's line from the free molecule's, in eV", "methods_and_checks": ["Plane-wave PAW DFT in VASP 6.6.1, as the difference of total energies with and without a core hole, corrected on a surface for the hole's periodic images. Each functional takes the same structure, which r²SCAN+rVV10 in our DFT code relaxed, mostly from a learned potential's proposal. Each element's binding energies are tied to one measured line, so the functionals' agreement on their size shows little, and it's their changes between members that test them. The runs have a frozen core, and on our test molecules r²SCAN's 2p shifts of Al, Si, P and S were on average 6 to 7% larger than all-electron PySCF's, by up to 0.6 eV, and some metals' were off by as large a share or more. A small shift whose initial- and final-state parts nearly cancel can be off by a larger one. A member with unlike atoms of an element gives the sort that its note names. Unless the quantity names an element, that atom can be of another element from one member to the next, as the one that binds comes first. Outside metals each face has its own zero, its vacuum level, so a change of binding energy between faces includes that of their potentials, and spectra wouldn't show it as it stands. Members can differ in their site and coverage, and their own records have the known errors."], "members": [{"member": "SiHMe3", "note": "2p3/2 of Si in SiHMe3, bonded to H and 3 C; counted from free SiHMe3's Si bonded to H and 3 C; its sort is unchecked against measurements", "r²SCAN": -0.61, "RPBE": -0.69, "PBEsol": -0.62}, {"member": "SiMe4", "note": "2p3/2 of Si in SiMe4, bonded to 4 C; counted from free SiMe4's Si bonded to 4 C; its sort is unchecked against measurements", "r²SCAN": -0.38, "RPBE": -0.45, "PBEsol": -0.37}, {"member": "SiMe3F", "note": "2p3/2 of Si in SiMe3F, bonded to F and 3 C; counted from free SiMe3F's Si bonded to F and 3 C; its own record has a doubt; its sort is unchecked against measurements. With a hole in every cell the work function is under 2 eV, so the species probably draws too many electrons.", "r²SCAN": -0.28, "RPBE": -0.38, "PBEsol": -0.33}, {"member": "SiMe3Cl", "note": "2p3/2 of Si in SiMe3Cl, bonded to 3 C and Cl; counted from free SiMe3Cl's Si bonded to 3 C and Cl; its sort is unchecked against measurements", "r²SCAN": -0.29, "RPBE": -0.44, "PBEsol": -0.33}, {"member": "SiMe3(OH)", "note": "2p3/2 of Si in SiMe3(OH), bonded to O and 3 C; counted from free SiMe3(OH)'s Si bonded to O and 3 C; its sort is unchecked against measurements", "r²SCAN": 0.03, "RPBE": -0.06, "PBEsol": 0.01}, {"member": "SiMe3(OMe)", "note": "2p3/2 of Si in SiMe3(OMe), bonded to O and 3 C; counted from free SiMe3(OMe)'s Si bonded to O and 3 C; its sort is unchecked against measurements", "r²SCAN": 0.0, "RPBE": -0.14, "PBEsol": -0.05}, {"member": "SiMe3(NMe2)", "note": "2p3/2 of Si in SiMe3(NMe2), bonded to N and 3 C; counted from free SiMe3(NMe2)'s Si bonded to N and 3 C; its own record has a doubt; its sort is unchecked against measurements. With a hole in every cell the work function is under 2 eV, so the species probably draws too many electrons.", "r²SCAN": 0.26, "RPBE": 0.16, "PBEsol": 0.27}, {"member": "SiMe3(NHSiMe3)", "note": "2p3/2 of Si in SiMe3(NHSiMe3), bonded to N and 3 C; counted from free SiMe3(NHSiMe3)'s Si bonded to N and 3 C; its sort is unchecked against measurements", "r²SCAN": -0.4, "RPBE": -0.5, "PBEsol": -0.42}], "agreement": {"margin": 0.1, "all methods": {"on_each_member's_sign": {"agree": 6, "disagree": 0, "too_close_to_tell": 2}, "on_each_pair's_order": {"agree": 21, "disagree": 0, "too_close_to_tell": 7}}, "RPBE against r²SCAN": {"on_each_member's_sign": {"agree": 6, "disagree": 0, "too_close_to_tell": 2}, "on_each_pair's_order": {"agree": 22, "disagree": 0, "too_close_to_tell": 6}, "mean_difference": -0.104, "mean_absolute_difference_as_percent_of_the_mean_size": 36.9, "mean_absolute_difference_in_changes_between_members_as_percent_of_their_mean_size": 9.5}, "PBEsol against r²SCAN": {"on_each_member's_sign": {"agree": 6, "disagree": 0, "too_close_to_tell": 2}, "on_each_pair's_order": {"agree": 21, "disagree": 0, "too_close_to_tell": 7}, "mean_difference": -0.0212, "mean_absolute_difference_as_percent_of_the_mean_size": 9.3, "mean_absolute_difference_in_changes_between_members_as_percent_of_their_mean_size": 8.6}}}, {"quantity": "C 1s binding energy from the Fermi level, in eV", "methods_and_checks": ["Plane-wave PAW DFT in VASP 6.6.1, as the difference of total energies with and without a core hole, corrected on a surface for the hole's periodic images. Each functional takes the same structure, which r²SCAN+rVV10 in our DFT code relaxed, mostly from a learned potential's proposal. Each element's binding energies are tied to one measured line, so the functionals' agreement on their size shows little, and it's their changes between members that test them. The runs have a frozen core, and on our test molecules r²SCAN's 2p shifts of Al, Si, P and S were on average 6 to 7% larger than all-electron PySCF's, by up to 0.6 eV, and some metals' were off by as large a share or more. A small shift whose initial- and final-state parts nearly cancel can be off by a larger one. A member with unlike atoms of an element gives the sort that its note names. Unless the quantity names an element, that atom can be of another element from one member to the next, as the one that binds comes first. Outside metals each face has its own zero, its vacuum level, so a change of binding energy between faces includes that of their potentials, and spectra wouldn't show it as it stands. Members can differ in their site and coverage, and their own records have the known errors."], "members": [{"member": "SiHMe3", "note": "1s of C in SiHMe3, bonded to 3 H and Si; the mean of 2 at 283.47 and 1 at 283.06 in r²SCAN; its sort is unchecked against measurements", "r²SCAN": 283.33, "RPBE": 283.48, "PBEsol": 283.38}, {"member": "SiMe4", "note": "1s of C in SiMe4, bonded to 3 H and Si; the mean of 3 at 283.50 and 1 at 283.08 in r²SCAN; its own record has a doubt; its sort is unchecked against measurements. With a hole in every cell the work function is under 2 eV, so the species probably draws too many electrons.", "r²SCAN": 283.4, "RPBE": 283.56, "PBEsol": 283.45}, {"member": "SiMe3F", "note": "1s of C in SiMe3F, bonded to 3 H and Si; its own record has a doubt; its sort is unchecked against measurements. With a hole in every cell the work function is under 2 eV, so the species probably draws too many electrons.", "r²SCAN": 283.91, "RPBE": 284.11, "PBEsol": 283.93}, {"member": "SiMe3Cl", "note": "1s of C in SiMe3Cl, bonded to 3 H and Si; its own record has a doubt; its sort is unchecked against measurements. With a hole in every cell the work function is under 2 eV, so the species probably draws too many electrons.", "r²SCAN": 284.07, "RPBE": 284.21, "PBEsol": 284.09}, {"member": "SiMe3(OH)", "note": "1s of C in SiMe3(OH), bonded to 3 H and Si; its sort is unchecked against measurements", "r²SCAN": 283.68, "RPBE": 283.84, "PBEsol": 283.72}, {"member": "SiMe3(OMe)", "note": "1s of C in SiMe3(OMe), bonded to 3 H and O; its sort is unchecked against measurements", "r²SCAN": 285.59, "RPBE": 285.57, "PBEsol": 285.47}, {"member": "SiMe3(NMe2)", "note": "1s of C in SiMe3(NMe2), bonded to 3 H and N; the mean of 1 at 285.29 and 1 at 284.71 in r²SCAN; its sort is unchecked against measurements", "r²SCAN": 285.0, "RPBE": 285.04, "PBEsol": 285.0}, {"member": "SiMe3(NHSiMe3)", "note": "1s of C in SiMe3(NHSiMe3), bonded to 3 H and Si; the mean of 5 at 283.50 and 1 at 282.97 in r²SCAN; its sort is unchecked against measurements", "r²SCAN": 283.42, "RPBE": 283.54, "PBEsol": 283.44}], "agreement": {"margin": 0.1, "all methods": {"on_each_member's_sign": {"agree": 8, "disagree": 0}, "on_each_pair's_order": {"agree": 24, "disagree": 0, "too_close_to_tell": 4}}, "RPBE against r²SCAN": {"on_each_member's_sign": {"agree": 8, "disagree": 0}, "on_each_pair's_order": {"agree": 24, "disagree": 0, "too_close_to_tell": 4}, "mean_difference": 0.119, "mean_absolute_difference_as_percent_of_the_mean_size": 0.0, "mean_absolute_difference_in_changes_between_members_as_percent_of_their_mean_size": 8.7}, "PBEsol against r²SCAN": {"on_each_member's_sign": {"agree": 8, "disagree": 0}, "on_each_pair's_order": {"agree": 25, "disagree": 0, "too_close_to_tell": 3}, "mean_difference": 0.01, "mean_absolute_difference_as_percent_of_the_mean_size": 0.0, "mean_absolute_difference_in_changes_between_members_as_percent_of_their_mean_size": 5.8}}}, {"quantity": "shift from the substrate's own line, of a surface atom that the species has changed, in eV", "methods_and_checks": ["Plane-wave PAW DFT in VASP 6.6.1, as the difference of total energies with and without a core hole, corrected on a surface for the hole's periodic images. Each functional takes the same structure, which r²SCAN+rVV10 in our DFT code relaxed, mostly from a learned potential's proposal. Each element's binding energies are tied to one measured line, so the functionals' agreement on their size shows little, and it's their changes between members that test them. The runs have a frozen core, and on our test molecules r²SCAN's 2p shifts of Al, Si, P and S were on average 6 to 7% larger than all-electron PySCF's, by up to 0.6 eV, and some metals' were off by as large a share or more. A small shift whose initial- and final-state parts nearly cancel can be off by a larger one. A member with unlike atoms of an element gives the sort that its note names. Unless the quantity names an element, that atom can be of another element from one member to the next, as the one that binds comes first. Outside metals each face has its own zero, its vacuum level, so a change of binding energy between faces includes that of their potentials, and spectra wouldn't show it as it stands. Members can differ in their site and coverage, and their own records have the known errors."], "members": [{"member": "SiHMe3", "note": "4f7/2 of surface Ir bonded to H and 9 Ir; its sort is unchecked against measurements", "r²SCAN": -0.52, "RPBE": -0.52, "PBEsol": -0.49}, {"member": "SiMe4", "note": "4f7/2 of surface Ir bonded to H and 9 Ir; its sort is unchecked against measurements", "r²SCAN": -0.49, "RPBE": -0.49, "PBEsol": -0.47}, {"member": "SiMe3F", "note": "4f7/2 of surface Ir bonded to 9 Ir, and to F of the species; its sort is unchecked against measurements", "r²SCAN": -0.54, "RPBE": -0.54, "PBEsol": -0.52}, {"member": "SiMe3Cl", "note": "4f7/2 of surface Ir bonded to 9 Ir, and to Cl of the species; its sort is unchecked against measurements", "r²SCAN": -0.48, "RPBE": -0.47, "PBEsol": -0.44}, {"member": "SiMe3(OH)", "note": "4f7/2 of surface Ir bonded to 9 Ir, and to O of the species; its sort is unchecked against measurements", "r²SCAN": -0.35, "RPBE": -0.36, "PBEsol": -0.33}, {"member": "SiMe3(OMe)", "note": "4f7/2 of surface Ir bonded to 9 Ir, and to O of the species; its sort is unchecked against measurements", "r²SCAN": -0.14, "RPBE": -0.17, "PBEsol": -0.15}, {"member": "SiMe3(NMe2)", "note": "4f7/2 of surface Ir bonded to H and 9 Ir; its sort is unchecked against measurements", "r²SCAN": -0.48, "RPBE": -0.48, "PBEsol": -0.46}, {"member": "SiMe3(NHSiMe3)", "note": "4f7/2 of surface Ir bonded to H and 9 Ir; its sort is unchecked against measurements", "r²SCAN": -0.52, "RPBE": -0.52, "PBEsol": -0.49}], "agreement": {"margin": 0.1, "all methods": {"on_each_member's_sign": {"agree": 8, "disagree": 0}, "on_each_pair's_order": {"agree": 13, "disagree": 0, "too_close_to_tell": 15}}, "RPBE against r²SCAN": {"on_each_member's_sign": {"agree": 8, "disagree": 0}, "on_each_pair's_order": {"agree": 13, "disagree": 0, "too_close_to_tell": 15}, "mean_difference": -0.00375, "mean_absolute_difference_as_percent_of_the_mean_size": 1.4, "mean_absolute_difference_in_changes_between_members_as_percent_of_their_mean_size": 8.7}, "PBEsol against r²SCAN": {"on_each_member's_sign": {"agree": 8, "disagree": 0}, "on_each_pair's_order": {"agree": 13, "disagree": 0, "too_close_to_tell": 15}, "mean_difference": 0.0213, "mean_absolute_difference_as_percent_of_the_mean_size": 5.4, "mean_absolute_difference_in_changes_between_members_as_percent_of_their_mean_size": 11.4}}}, {"quantity": "O 1s binding energy from the Fermi level, in eV", "methods_and_checks": ["Plane-wave PAW DFT in VASP 6.6.1, as the difference of total energies with and without a core hole, corrected on a surface for the hole's periodic images. Each functional takes the same structure, which r²SCAN+rVV10 in our DFT code relaxed, mostly from a learned potential's proposal. Each element's binding energies are tied to one measured line, so the functionals' agreement on their size shows little, and it's their changes between members that test them. The runs have a frozen core, and on our test molecules r²SCAN's 2p shifts of Al, Si, P and S were on average 6 to 7% larger than all-electron PySCF's, by up to 0.6 eV, and some metals' were off by as large a share or more. A small shift whose initial- and final-state parts nearly cancel can be off by a larger one. A member with unlike atoms of an element gives the sort that its note names. Unless the quantity names an element, that atom can be of another element from one member to the next, as the one that binds comes first. Outside metals each face has its own zero, its vacuum level, so a change of binding energy between faces includes that of their potentials, and spectra wouldn't show it as it stands. Members can differ in their site and coverage, and their own records have the known errors."], "members": [{"member": "SiMe3(OH)", "note": "1s of O in SiMe3(OH), bonded to H and Si, and to Ir of the surface; its sort is unchecked against measurements", "r²SCAN": 532.13, "RPBE": 532.13, "PBEsol": 532.15}, {"member": "SiMe3(OMe)", "note": "1s of O in SiMe3(OMe), bonded to C and Si, and to Ir of the surface; its sort is unchecked against measurements", "r²SCAN": 531.73, "RPBE": 531.72, "PBEsol": 531.78}], "agreement": {"margin": 0.1, "all methods": {"on_each_member's_sign": {"agree": 2, "disagree": 0}, "on_each_pair's_order": {"agree": 1, "disagree": 0}}, "RPBE against r²SCAN": {"on_each_member's_sign": {"agree": 2, "disagree": 0}, "on_each_pair's_order": {"agree": 1, "disagree": 0}, "mean_difference": -0.005, "mean_absolute_difference_as_percent_of_the_mean_size": 0.0, "mean_absolute_difference_in_changes_between_members_as_percent_of_their_mean_size": 2.5}, "PBEsol against r²SCAN": {"on_each_member's_sign": {"agree": 2, "disagree": 0}, "on_each_pair's_order": {"agree": 1, "disagree": 0}, "mean_difference": 0.035, "mean_absolute_difference_as_percent_of_the_mean_size": 0.0, "mean_absolute_difference_in_changes_between_members_as_percent_of_their_mean_size": 7.5}}}, {"quantity": "N 1s binding energy from the Fermi level, in eV", "methods_and_checks": ["Plane-wave PAW DFT in VASP 6.6.1, as the difference of total energies with and without a core hole, corrected on a surface for the hole's periodic images. Each functional takes the same structure, which r²SCAN+rVV10 in our DFT code relaxed, mostly from a learned potential's proposal. Each element's binding energies are tied to one measured line, so the functionals' agreement on their size shows little, and it's their changes between members that test them. The runs have a frozen core, and on our test molecules r²SCAN's 2p shifts of Al, Si, P and S were on average 6 to 7% larger than all-electron PySCF's, by up to 0.6 eV, and some metals' were off by as large a share or more. A small shift whose initial- and final-state parts nearly cancel can be off by a larger one. A member with unlike atoms of an element gives the sort that its note names. Unless the quantity names an element, that atom can be of another element from one member to the next, as the one that binds comes first. Outside metals each face has its own zero, its vacuum level, so a change of binding energy between faces includes that of their potentials, and spectra wouldn't show it as it stands. Members can differ in their site and coverage, and their own records have the known errors."], "members": [{"member": "SiMe3(NMe2)", "note": "1s of N in SiMe3(NMe2), bonded to 2 C and Si; its sort is unchecked against measurements", "r²SCAN": 398.09, "RPBE": 398.15, "PBEsol": 398.24}, {"member": "SiMe3(NHSiMe3)", "note": "1s of N in SiMe3(NHSiMe3), bonded to H and 2 Si; its sort is unchecked against measurements", "r²SCAN": 396.83, "RPBE": 396.9, "PBEsol": 396.9}], "agreement": {"margin": 0.1, "all methods": {"on_each_member's_sign": {"agree": 2, "disagree": 0}, "on_each_pair's_order": {"agree": 1, "disagree": 0}}, "RPBE against r²SCAN": {"on_each_member's_sign": {"agree": 2, "disagree": 0}, "on_each_pair's_order": {"agree": 1, "disagree": 0}, "mean_difference": 0.065, "mean_absolute_difference_as_percent_of_the_mean_size": 0.0, "mean_absolute_difference_in_changes_between_members_as_percent_of_their_mean_size": 0.8}, "PBEsol against r²SCAN": {"on_each_member's_sign": {"agree": 2, "disagree": 0}, "on_each_pair's_order": {"agree": 1, "disagree": 0}, "mean_difference": 0.11, "mean_absolute_difference_as_percent_of_the_mean_size": 0.0, "mean_absolute_difference_in_changes_between_members_as_percent_of_their_mean_size": 6.3}}}]}